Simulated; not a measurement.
{"formula": "Cu2CdGeTe2Se2", "space_group": "C2", "property": "point defect", "of": {"defect": "N on Se's site"}, "method": {"name": "r²SCAN+rVV10 supercell at one k-point, searched from several starting structures in PBEsol, corrected for its size, and set against HSE06's band edges", "program": "VASP 6.6.1, with our DFT code for the band edges and the permittivity, and pydefect 0.10.1 for the correction", "known_error": "Twenty-four acceptors' levels were 0.26 eV from measured ones on average, and mostly too deep; formation energies were 0.5 eV off for Schottky and Frenkel pairs, nearly all in halides, and a like calculation of neutral oxygen vacancies was 0.8 eV off."}, "notes": ["Charges from +1 to −1 were calculated, in a supercell of 48 atoms whose images lie 11.0 Å apart. There, at one mean-value k-point, away from Γ, VASP relaxed eight defect structures with PBEsol, and then, with r²SCAN+rVV10, the best at each charge that the defect held. A relaxation stops, often at its first step in the second functional, once it is predicted to gain under 4 meV more in the first or 8 meV in the second, and that gain is counted. One that runs out of steps may have up to 50 meV left. The size correction (after Kumagai and Oba) uses a static permittivity of 12.5 to 13.6 by axis, from our DFT code's perturbation theory with r²SCAN. That functional gives this crystal a direct gap of only 0.20 eV, so the permittivity is a rough one, from a coarse k-mesh that avoids the points of high symmetry.", "N₂ is taken as no richer than at 1000 K and 1 bar, and all else is at 0 K.", "Only the nearest neighbours are listed, so longer bonds may be left out.", "The remaining notes are on the crystal's structure and ground state.", "The ground state's two gaps alone don't show whether spin–orbit coupling has inverted the bands.", "r²SCAN+rVV10 puts Cu's and Ag's filled d levels too high, so such a compound's gap is typically 0.6 to 1.1 eV too narrow, and can close."], "values": {"host_band_gap_eV": 0.79, "stable_charges": [0, -1], "transition_levels": [{"charges": "0/-1", "above_valence_band_eV": 0.04, "below_conduction_band_eV": 0.75, "kind": "shallow acceptor"}], "formation_energy_with_fermi_level_at_valence_band_top_eV": {"0": 2.84, "-1": 2.88}, "formation_energy_with_fermi_level_in_mid_gap_eV": 2.49, "growth_for_these_energies": {"favours_the_defect": "most", "chemical_potentials_from_elements_at_0_K_eV": {"N": -1.03, "Se": -0.51}, "in_equilibrium_with": ["the phases into which the crystal would decompose, in its place", "elemental Ge", "N₂ gas at 1000 K and 1 bar", "solid GeTe from Alexandria", "solid Cu₅Ge₂Se₇ (structure by analogy)", "solid Cu₃GeTe₄ (structure by analogy)"]}}, "structure": {"cell": {"a": 12.835, "b": 5.953, "c": 5.943, "beta": 116.65}, "sites": [["Cu", "4c", 0.2498, 0, 0.2764], ["Cd", "2a", 0, 0.4912, 0], ["Ge", "2b", 0, 0.0285, 0.5], ["Te", "4c", 0.1401, 0.7749, 0.8708], ["Se", "4c", 0.1336, 0.2421, 0.3976]], "relaxed_in": "r²SCAN+rVV10", "starting_structure": "a calculated one from the Open Quantum Materials Database"}, "ground_state": {"method": "r²SCAN+rVV10", "program": "our DFT code", "energy_above_hull_meV_per_atom": 21, "magnetic_order": "none"}, "notes_on_the_results": {"notes": ["Aligned by the mean electrostatic potential, HSE06's valence-band top lies 0.45 eV below r²SCAN+rVV10's, and its conduction-band bottom 0.15 eV above r²SCAN+rVV10's, whose gap is 0.19 eV with the supercell's settings. These values leave out spin–orbit coupling, which narrows the ground state's gap by 0.07 eV. Unless it is said below, a deep level stays put while those edges move, so its depth changes by that edge's shift.", "The level (0/−1) is shallow: no deeper state of its hole was found by a search that began in PBEsol, and a hydrogen-like model with a calculated band mass of 0.49 free-electron masses binds it by roughly 0.038 eV.", "At a charge of −1, it has 1 Ge at 1.84 Å, 2 Cu at 1.96 Å and 1 Cd at 2.23 Å, where Se had 2 Cu at 2.40 Å, 1 Ge at 2.42 Å and 1 Cd at 2.66 Å.", "These energies put the crystal 21 meV per atom above its competing phases of other formulas, which is within the functional's error, so it is taken as level with them, which narrows the chemical potentials' range or fixes them."]}, "run_times": {"this_property": ["Our DFT code, r²SCAN single point, 2 runs (8 atoms): 12 s (48 k-points) and 20 s (200 k-points) on 4 vCPUs (AMD EPYC).", "Our DFT code, r²SCAN single point with band energies (8 atoms, 135 k-points, bands at 179 k-points): 12 s on 16 vCPUs (Intel Xeon).", "Our DFT code, r²SCAN single point with band energies (8 atoms, 135 k-points, bands at 5 k-points): 14 s on 4 vCPUs (AMD EPYC).", "Our DFT code, HSE06 single point with band energies, 2 runs (8 atoms, 75 k-points): 2.1 min (bands at 1 k-point) and 2.5 min (bands at 5 k-points) on 16 vCPUs (AMD EPYC).", "Our DFT code, HSE06 single point (8 atoms, 75 k-points): 99 s on 16 vCPUs (AMD EPYC).", "Our DFT code, r²SCAN single point with band energies (8 atoms, 5×5×5 k-mesh, bands at 4 k-points): 20 s on 4 vCPUs (AMD EPYC).", "Our DFT code, r²SCAN DFPT permittivity and Born charges with their ground state (8 atoms, 42 k-points): 3.2 min on 16 vCPUs (AMD EPYC).", "Our DFT code, r²SCAN DFPT Γ-point phonons with their ground state (8 atoms, 42 k-points): 15 min on 16 vCPUs (AMD EPYC).", "pydefect, finite-size charge corrections, 7 runs: 2 to 3 s each on 4 vCPUs (AMD EPYC), summing to 15 s.", "Its runs, timed or not, include those on the perfect crystal, and any on an element, but not those behind its hull of competing phases."]}}